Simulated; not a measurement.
{"material": "amorphous SiO₂/largely crystalline HfO₂ with an oxide layer of 75% C and 25% Dy", "family": "dipole layers between amorphous silica and largely crystalline hafnia", "design": {"dopant": "Dy", "codopant": "C", "share": 75}, "added_cations_1e14_per_cm2": {"C": 5.44, "Dy": 1.81}, "method": "Learned potentials made this structure. NEP89 quenched the two films, and PET-MAD relaxed them, and then, with every mass set to 25 u, melted the middle of the stack at 5000 K, held it at 3200 K for 4.5 ps, cooled it to 1400 K in 9 ps and then to 100 K, and relaxed it. r²SCAN in our DFT code at 500 eV (PAW, Γ point, dipole correction) then relaxed it for up to 12 steps, towards 0.12 eV/Å. Atoms tagged 0 stayed where the potentials put them, and those tagged 2 moved as one body. The undoped stacks' and crystalline oxides' values were calculated beforehand in our DFT code, with the same PAW files. A threshold shift is the vacuum step of a blank, which is the same stack with a layer of HfO₂, less this stack's. The learned potential is poor for open 4f shells, so it melted Y in place of Dy, and only the DFT relaxation tells the two apart. There Dy is trivalent, with its 4f electrons held in the core, so their levels are left out of the gap. In trials with C alone, no chain of bonds joined the silica to the hafnia in 12 of 16 cells. The shift of such a cell is that of two separate faces with the oxide between them, and not of a bonded gate stack. About half of the carbon was free CO₂.", "check_against_measurements": "This method missed its check: for six elements, differences between mean shifts were 0.32 V off, where 0.25 was allowed and predicting no change gives 0.44. That supports a large change's direction, and not its size. The other quantities are unchecked. No measured shift was compared for C. Measured with Dy alone, in other stacks: about −0.25 V from a 1 nm cap, of which an unknown share reached the interface (Van Elshocht et al., Journal of Vacuum Science and Technology B 27, 209, 2009).", "limits": "There is no silicon channel, gate metal or fixed charge, and the layer was put at the interface by hand. The potentials have no explicit long-range electrostatics. PET-MAD's energies favour large dipoles more than r²SCAN's do, so it probably exaggerates differences between layers. The slab's free faces can set its gap. The melt's height is fixed by an assumed volume for each oxide, which the added thickness mostly repeats.", "note": "This is one small glass. Its step scatters from glass to glass by 0.6 to 1.2 V, depending on the layer, so only the mean of many is a prediction. A state's shares are as our DFT code divides it among the atoms, and another division would give other shares.", "caution": "Some of these results are doubtful; see the notes after them.", "zero_of_the_shifts": "The blank only adds HfO₂ to HfO₂, which should shift nothing, yet its vacuum step lies 0.26 ± 0.05 V from that of the stack with no layer, for an unknown cause. So the zero of these shifts is unsure by about that much, and those from the blank were mostly more negative than the measured ones.", "r2SCAN": {"vacuum_step_hafnia_less_silica_eV": -1.262, "slab_gap_eV": 4.521, "highest_filled_state_shares": {"O": 0.92, "Si": 0.0, "Hf": 0.04, "Dy": 0.03, "C": 0.01}, "lowest_empty_state_shares": {"O": 0.4, "Si": 0.0, "Hf": 0.6, "Dy": 0.0, "C": 0.0}, "threshold_shift_V": -0.599, "largest_force_left_eV_per_angstrom": 0.733, "dopants": {"C": {"effective_coordination_number": 2.31, "oxygen_bond_angstrom": 1.201, "share_of_its_oxygens_on_Si": 0.07, "share_of_its_oxygens_on_Hf": 0.21}, "Dy": {"effective_coordination_number": 5.61, "oxygen_bond_angstrom": 2.271, "share_of_its_oxygens_on_Si": 0.1, "share_of_its_oxygens_on_Hf": 0.5}}, "Si_O_Si_bridges": 47, "oxygens_on_one_Si": 2, "O_O_bonds": 0}, "structure_from_the_learned_potentials": {"cell_angstrom": [10.5, 10.5, 30.0], "elements": "O O O O Si O Si O O O O O Si O O Si Si Si O Si Si O O O Si O Si O O Si O O O Si O O O O O Si Si O O Si O O O O O Si Si O O O O O O Si Si O Si O O O Si Si O O Si O O Si O Hf Hf O O O O O O O O O O O O Hf O O Hf Hf O O O Hf Hf O O Hf O Hf Hf O Hf Hf Hf Hf O O Hf O Hf O O O O O O O O O O Hf O O O O Hf Hf Hf Hf O O O O Hf O Hf O O Hf O O O O Dy O O Dy O O O C O C O O C O O C O O C C O", "tags": "01001111001000010100011011110001001000001110110010001011111100011010110121211222221112211222122211121112112111222212111121112122211212222221211111111111111111111111111", "positions_angstrom": [[7.958, 3.794, 7.609], [6.278, 8.608, 9.924], [5.118, 6.359, 5.309], [9.864, 5.05, 6.058], [3.007, 9.529, 9.633], [0.95, 2.742, 9.818], [3.25, 3.95, 11.036], [5.902, 10.17, 11.886], [9.252, 0.925, 7.761], [0.346, 1.408, 5.628], [4.744, 4.216, 11.551], [6.62, 9.999, 7.623], [1.799, 3.466, 8.572], [5.679, 4.941, 7.398], [5.818, 0.955, 5.45], [10.153, 7.672, 12.108], [1.825, 1.175, 6.305], [5.408, 8.718, 11.284], [1.164, 7.209, 6.516], [4.845, 2.131, 6.001], [5.746, 4.946, 5.765], [6.441, 3.669, 9.661], [6.548, 2.271, 11.812], [1.703, 10.051, 6.311], [1.588, 1.661, 10.891], [2.588, 5.654, 14.399], [7.431, 6.54, 11.602], [7.172, 4.954, 11.872], [5.318, 7.782, 7.639], [0.31, 5.913, 7.09], [3.46, 8.271, 5.964], [2.832, 2.466, 11.56], [8.858, 8.914, 8.79], [5.643, 9.071, 8.572], [3.783, 8.685, 10.9], [2.117, 8.838, 8.39], [7.311, 4.863, 5.301], [4.976, 3.59, 5.249], [1.847, 2.175, 7.593], [2.095, 8.552, 6.791], [9.212, 7.429, 9.345], [10.281, 9.243, 12.466], [7.487, 0.609, 9.874], [9.296, 1.217, 6.131], [8.671, 7.094, 12.501], [3.144, 3.954, 9.387], [4.357, 10.012, 8.89], [9.771, 6.56, 8.116], [7.94, 6.675, 10.047], [6.4, 3.652, 8.082], [5.002, 7.804, 6.039], [8.697, 2.614, 5.555], [10.354, 7.526, 10.498], [8.28, 0.032, 5.582], [9.96, 0.168, 10.195], [8.422, 0.553, 12.326], [2.33, 5.1, 11.702], [8.814, 0.028, 9.059], [7.062, 0.772, 11.456], [0.534, 4.281, 13.363], [6.719, 10.214, 5.986], [3.318, 1.574, 5.727], [5.481, 2.404, 7.511], [0.575, 1.268, 12.109], [9.917, 0.173, 11.82], [8.514, 4.124, 6.113], [2.192, 0.276, 10.234], [6.064, 8.851, 5.361], [6.253, 3.766, 11.248], [6.062, 7.404, 12.023], [1.253, 4.799, 7.823], [1.671, 5.543, 13.118], [6.274, 2.439, 22.927], [8.716, 9.393, 20.554], [7.739, 2.437, 24.32], [4.797, 2.439, 19.112], [10.169, 4.165, 21.08], [1.021, 5.94, 22.93], [1.021, 9.444, 22.927], [1.024, 2.442, 22.937], [8.997, 9.452, 22.73], [3.785, 7.693, 24.686], [10.12, 0.753, 21.03], [7.19, 2.626, 15.947], [7.265, 9.533, 19.068], [6.591, 4.185, 24.749], [3.748, 9.454, 22.731], [0.886, 0.684, 19.436], [0.895, 4.156, 17.313], [3.783, 4.191, 24.697], [5.161, 7.688, 23.221], [7.744, 5.936, 24.319], [7.626, 4.308, 20.652], [1.346, 7.692, 24.739], [8.999, 2.44, 22.738], [5.155, 0.69, 23.219], [6.035, 4.066, 19.427], [2.516, 1.593, 15.098], [2.021, 2.368, 19.134], [10.405, 0.692, 23.222], [4.884, 0.7, 21.082], [6.003, 7.865, 19.284], [3.421, 9.437, 20.61], [6.596, 7.687, 24.745], [3.511, 5.96, 20.572], [6.131, 0.701, 19.49], [7.744, 9.441, 24.316], [3.436, 2.419, 20.639], [10.054, 9.461, 19.115], [2.044, 9.548, 19.062], [2.493, 5.94, 24.316], [6.271, 9.439, 22.931], [2.492, 2.441, 24.324], [9.031, 4.191, 24.693], [2.424, 4.215, 20.838], [1.339, 0.689, 24.748], [9.957, 2.568, 18.989], [2.196, 5.877, 18.921], [2.375, 7.668, 20.698], [7.611, 7.47, 20.438], [9.03, 0.689, 24.694], [4.781, 9.505, 19.079], [4.912, 4.145, 21.102], [8.932, 5.927, 20.661], [6.588, 0.69, 24.745], [4.894, 7.743, 21.048], [3.781, 0.692, 24.693], [1.343, 4.193, 24.751], [10.408, 7.692, 23.217], [8.727, 2.462, 20.571], [0.918, 7.777, 19.115], [10.407, 4.189, 23.225], [1.034, 7.625, 17.203], [8.998, 5.942, 22.733], [9.035, 7.693, 24.686], [3.751, 5.937, 22.733], [2.492, 9.444, 24.314], [3.748, 2.444, 22.739], [5.156, 4.186, 23.224], [9.997, 5.806, 18.99], [6.272, 5.935, 22.934], [0.978, 4.161, 19.342], [7.278, 5.021, 17.973], [7.612, 0.703, 20.886], [5.005, 7.984, 15.107], [7.028, 9.072, 14.79], [1.88, 5.877, 16.454], [10.421, 5.338, 15.239], [0.573, 0.67, 17.094], [9.3, 4.151, 16.937], [9.712, 3.283, 14.866], [7.965, 5.89, 16.094], [2.329, 0.675, 20.942], [0.373, 10.45, 16.187], [3.782, 3.316, 15.993], [7.297, 6.063, 17.127], [0.816, 6.893, 12.87], [10.108, 7.669, 21.04], [6.61, 1.731, 16.388], [7.276, 2.382, 19.013], [6.711, 7.146, 17.444], [10.374, 4.285, 14.491], [6.025, 0.834, 16.835], [0.161, 9.792, 15.28], [3.135, 2.46, 15.544], [6.026, 8.513, 14.949], [5.038, 5.918, 19.176]]}, "structure_after_r2SCAN": {"cell_angstrom": [10.5, 10.5, 30.0], "elements": "O O O O Si O Si O O O O O Si O O Si Si Si O Si Si O O O Si O Si O O Si O O O Si O O O O O Si Si O O Si O O O O O Si Si O O O O O O Si Si O Si O O O Si Si O O Si O O Si O Hf Hf O O O O O O O O O O O O Hf O O Hf Hf O O O Hf Hf O O Hf O Hf Hf O Hf Hf Hf Hf O O Hf O Hf O O O O O O O O O O Hf O O O O Hf Hf Hf Hf O O O O Hf O Hf O O Hf O O O O Dy O O Dy O O O C O C O O C O O C O O C C O", "tags": "01001111001000010100011011110001001000001110110010001011111100011010110121211222221112211222122211121112112111222212111121112122211212222221211111111111111111111111111", "positions_angstrom": [[7.958, 3.794, 7.609], [6.291, 8.62, 9.92], [5.118, 6.359, 5.309], [9.864, 5.05, 6.058], [3.013, 9.515, 9.634], [0.96, 2.735, 9.82], [3.245, 3.924, 11.021], [5.924, 10.161, 11.893], [9.252, 0.925, 7.761], [0.346, 1.408, 5.628], [4.734, 4.228, 11.53], [6.62, 9.999, 7.623], [1.799, 3.466, 8.572], [5.679, 4.941, 7.398], [5.818, 0.955, 5.45], [10.165, 7.665, 12.104], [1.825, 1.175, 6.305], [5.424, 8.715, 11.282], [1.164, 7.209, 6.516], [4.845, 2.131, 6.001], [5.746, 4.946, 5.765], [6.44, 3.669, 9.66], [6.532, 2.267, 11.804], [1.703, 10.051, 6.311], [1.601, 1.642, 10.881], [2.323, 5.29, 14.391], [7.44, 6.531, 11.602], [7.173, 4.948, 11.871], [5.318, 7.782, 7.639], [0.31, 5.913, 7.09], [3.46, 8.271, 5.964], [2.867, 2.426, 11.528], [8.858, 8.914, 8.79], [5.643, 9.071, 8.572], [3.8, 8.675, 10.892], [2.117, 8.838, 8.39], [7.311, 4.863, 5.301], [4.976, 3.59, 5.249], [1.847, 2.175, 7.593], [2.095, 8.552, 6.791], [9.212, 7.429, 9.345], [10.304, 9.24, 12.441], [7.487, 0.611, 9.872], [9.296, 1.217, 6.131], [8.682, 7.093, 12.494], [3.151, 3.942, 9.372], [4.357, 10.012, 8.89], [9.771, 6.56, 8.116], [7.941, 6.676, 10.046], [6.4, 3.652, 8.082], [5.002, 7.804, 6.039], [8.697, 2.614, 5.555], [10.355, 7.518, 10.493], [8.28, 0.032, 5.582], [9.964, 0.178, 10.186], [8.433, 0.55, 12.312], [2.25, 5.018, 11.668], [8.81, 0.029, 9.058], [7.069, 0.774, 11.454], [0.202, 4.304, 13.109], [6.719, 10.214, 5.986], [3.318, 1.574, 5.727], [5.481, 2.404, 7.511], [0.596, 1.256, 12.106], [9.929, 0.172, 11.809], [8.514, 4.124, 6.113], [2.187, 0.254, 10.226], [6.064, 8.851, 5.361], [6.248, 3.766, 11.244], [6.077, 7.4, 12.013], [1.253, 4.799, 7.823], [1.501, 5.409, 13.055], [5.739, 1.865, 22.744], [8.198, 8.829, 20.372], [7.204, 1.863, 24.136], [4.292, 1.848, 18.908], [9.634, 3.6, 20.893], [0.486, 5.366, 22.747], [0.486, 8.87, 22.743], [0.489, 1.869, 22.753], [8.462, 8.879, 22.546], [3.25, 7.119, 24.502], [9.587, 0.161, 20.878], [7.522, 1.696, 16.016], [6.756, 8.956, 18.908], [6.056, 3.611, 24.566], [3.213, 8.88, 22.547], [0.361, 0.165, 19.282], [0.401, 3.6, 17.084], [3.248, 3.617, 24.513], [4.626, 7.114, 23.037], [7.208, 5.362, 24.135], [7.076, 3.774, 20.404], [0.811, 7.118, 24.555], [8.464, 1.866, 22.554], [4.62, 0.116, 23.036], [5.497, 3.503, 19.191], [2.702, 1.426, 16.042], [1.547, 1.815, 18.913], [9.87, 0.119, 23.038], [4.358, 0.132, 20.897], [5.476, 7.291, 19.121], [2.928, 8.91, 20.439], [6.061, 7.114, 24.562], [2.959, 5.39, 20.41], [5.625, 0.128, 19.316], [7.208, 8.867, 24.132], [2.927, 1.872, 20.448], [9.546, 8.94, 18.944], [1.561, 9.028, 18.896], [1.958, 5.366, 24.132], [5.736, 8.865, 22.747], [1.957, 1.867, 24.141], [8.496, 3.618, 24.509], [1.875, 3.64, 20.644], [0.804, 0.116, 24.565], [9.502, 1.883, 18.876], [1.565, 5.346, 18.82], [1.885, 7.143, 20.549], [7.099, 6.879, 20.231], [8.495, 0.115, 24.511], [4.276, 8.938, 18.899], [4.379, 3.56, 20.895], [8.415, 5.336, 20.449], [6.053, 0.116, 24.561], [4.388, 7.184, 20.877], [3.246, 0.119, 24.509], [0.808, 3.62, 24.567], [9.873, 7.118, 23.034], [8.202, 1.892, 20.394], [0.449, 7.321, 18.983], [9.872, 3.615, 23.041], [0.572, 7.133, 17.087], [8.463, 5.368, 22.55], [8.5, 7.12, 24.503], [3.216, 5.363, 22.55], [1.957, 8.87, 24.131], [3.213, 1.871, 22.555], [4.62, 3.612, 23.041], [9.277, 5.017, 18.679], [5.737, 5.362, 22.75], [0.423, 3.559, 19.13], [6.576, 4.361, 17.525], [7.088, 0.131, 20.719], [4.915, 7.95, 14.826], [7.058, 8.855, 14.889], [1.466, 5.386, 16.391], [10.076, 5.13, 15.099], [0.154, 0.043, 16.893], [8.822, 3.83, 16.613], [9.182, 3.253, 14.383], [7.441, 5.508, 15.866], [1.798, 0.145, 20.774], [-0.124, 9.758, 16.064], [3.352, 3.546, 16.755], [6.682, 5.517, 16.855], [0.827, 6.869, 12.857], [9.605, 7.066, 20.8], [6.709, 0.979, 16.419], [6.774, 1.814, 18.854], [6.091, 6.567, 17.264], [9.966, 4.214, 14.191], [5.891, 0.234, 16.752], [-0.42, 9.061, 15.203], [3.003, 2.471, 16.421], [5.993, 8.385, 14.858], [4.475, 5.358, 19.016]]}, "notes_on_the_results": {"known_limit": "Where our DFT code holds a lanthanide's 4f shell in the core, it uses pslibrary's PAW files with an added f projector. That projector was set by agreement with VASP, so a repeat in VASP isn't wholly independent. "}, "run_times": ["melt and quench of 2 cells with the learned potential PET-MAD, 64 runs (167 atoms): 2,157 to 5,094 s each on 4 vCPUs (AMD EPYC, Intel Xeon).", "r²SCAN relaxation in our DFT code, 122 runs (167 atoms): 182 to 1,385 s each on 16 vCPUs (AMD EPYC, Intel Xeon).", "HSE06 single point in our DFT code, 4 runs (167 atoms): 470 to 719 s each on 16 vCPUs (AMD EPYC).", "r²SCAN relaxation in our DFT code (167 atoms): 643 s on 16 vCPUs (AMD EPYC)."]}